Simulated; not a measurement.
{"material": "amorphous Hf₈₀Ta₁₅La₅ oxide", "nominal_atomic_percent": {"Hf": 26.23, "La": 1.64, "O": 67.21, "Ta": 4.92}, "how_its_cells_were_made": "The learned potential PET-MAD-S 1.6 cooled 6 melts of about 99 atoms (starting temperature 3900 to 4500 K) at 86 to 99 K/ps, with its pressure corrected to DFT's, to 45% of their starting temperature, and then to 300 K in a few ps. VASP, in r²SCAN+rVV10 without spin, then relaxed each glass's atoms and volume at 0 K. Springs kept the hot anions from pairing. So fast a quench leaves more disorder than a real glass has, and the composition may really crystallise or unmix.", "cell": "Number 5 of 6. One cell's values scatter about the glass's.", "atoms_in_the_cell": {"Hf": 26, "La": 2, "O": 65, "Ta": 4}, "structure": {"method": "A learned potential's quench, last relaxed in r²SCAN+rVV10 by our DFT code.", "cubic_cell_side_angstrom": 10.784, "positions_angstrom": {"Hf": [[5.22, 1.99, 0.08], [3.92, 3.79, 5.45], [3.72, 1.12, 7.89], [6.91, 10.38, 8.02], [7.22, 7.75, 2.79], [0.11, 7.36, 3.43], [0.98, 2.41, 5.97], [1.43, 4.77, 8.29], [1.88, 4.75, 3.15], [10.04, 8.58, 0.54], [5.71, 4.32, 8.25], [9.94, 4.85, 0.81], [5.06, 9.13, 5.59], [1.52, 2.17, 0.21], [1.0, 10.01, 5.95], [4.05, 7.22, 2.34], [9.31, 2.97, 8.91], [0.4, 0.32, 2.68], [3.42, 4.85, 10.73], [9.0, 0.93, 5.17], [6.5, 9.81, 0.48], [6.78, 4.73, 1.24], [2.67, 7.26, 5.68], [1.44, 7.88, 9.09], [8.43, 2.0, 1.94], [8.36, 8.36, 5.8]], "La": [[8.76, 4.71, 4.79], [8.55, 6.43, 8.69]], "O": [[1.06, 4.08, 1.32], [5.5, 4.25, 10.53], [0.68, 9.51, 7.91], [4.88, 2.92, 3.9], [6.18, 8.72, 9.47], [0.11, 1.51, 9.47], [5.51, 4.6, 6.32], [8.76, 9.4, 7.71], [3.01, 5.45, 4.89], [2.5, 3.55, 6.95], [2.04, 6.9, 3.13], [1.05, 9.39, 10.58], [2.82, 0.79, 9.7], [9.7, 9.74, 5.21], [3.49, 2.77, 0.73], [5.62, 8.58, 1.88], [6.32, 0.53, 9.74], [4.86, 2.53, 8.86], [9.2, 10.1, 10.23], [4.65, 0.03, 0.74], [8.76, 6.5, 6.41], [10.75, 3.6, 7.4], [8.82, 3.06, 0.07], [7.76, 4.01, 8.21], [10.31, 7.58, 9.62], [1.87, 6.15, 10.01], [2.05, 3.14, 4.35], [4.91, 10.42, 7.39], [7.17, 0.58, 6.08], [2.12, 3.55, 9.65], [8.59, 4.2, 2.35], [7.54, 2.18, 4.07], [10.43, 0.81, 6.74], [6.89, 8.8, 4.42], [0.05, 9.16, 2.38], [8.11, 8.53, 1.19], [2.91, 9.32, 5.71], [8.87, 7.2, 3.92], [4.48, 6.76, 0.06], [6.48, 2.75, 1.49], [4.37, 7.67, 4.34], [3.3, 8.75, 9.51], [5.04, 10.73, 4.28], [3.93, 5.38, 8.7], [3.54, 5.24, 1.96], [10.32, 4.76, 9.57], [10.38, 6.72, 1.47], [2.01, 0.54, 1.41], [6.18, 6.05, 2.62], [9.93, 2.74, 5.05], [0.79, 8.02, 5.24], [0.96, 0.68, 4.5], [1.54, 6.64, 7.4], [6.29, 6.23, 8.65], [2.14, 0.9, 6.76], [9.27, 0.59, 3.22], [10.57, 1.8, 1.46], [7.41, 0.44, 1.41], [4.13, 7.58, 7.17], [4.78, 2.02, 6.29], [3.02, 8.71, 1.56], [8.51, 1.14, 8.37], [0.07, 5.32, 3.86], [6.61, 8.63, 6.84], [8.12, 5.75, 0.23]], "Ta": [[10.05, 10.71, 8.66], [5.81, 1.53, 4.75], [4.81, 7.36, 9.01], [2.93, 10.01, 0.27]]}}, "density": {"method": "The volume that VASP's r²SCAN+rVV10 gave after the learned potential's quench.", "known_error": "It was 4% from the measured density (root mean square) in 45 oxide glasses and dense films.", "g_per_cm3": 8.85}, "thermal_conductivity": {"method": "Calculated by the harmonic theory of Allen and Feldman, in r²SCAN+rVV10 without spin, by our plane-wave PAW DFT code. That relaxed the cell's atoms again at its volume, to 0.003 eV/Å, and found its force constants by perturbation theory, at 500 eV and Γ. They were interpolated to 4×4×4 wavevectors, with the long-ranged forces of the Born charges. A mode's diffusivity sums its couplings to the others by the heat flux, and we gave that sum's delta function a Gaussian's standard deviation of 1.1 meV, which is four spacings of the lower half of the modes. The modes have Bose–Einstein statistics, and the structure is frozen at every temperature. Anharmonicity, the long free paths of sound waves, any electrons' heat and a film's interfaces are left out.", "known_error": "It usually reads low, and it failed its check on films. For about 55 bulk oxide glasses at room temperature, it gave a median 0.8 of the measured value, and 0.65 to 1.1 for eight in ten. About a quarter of those were measured as diffusivities, which we multiplied by our own heat capacities. For 19 oxide and nitride films the median was 0.8 too, but that range was 0.5 to 1.6, and it predicted the changes between one laboratory's films no better than assuming none. In–Zn and In–Ga–Zn oxides read 0.45 to 0.75, and no oxide of Hf or Zr could be checked. Other temperatures are nearly unchecked, and the cold values can be much lower still, as Si₃N₄'s was at 100 K.", "at_300_k_w_per_m_k": 0.774, "along_x_y_and_z_at_300_k_w_per_m_k": [0.802, 0.815, 0.704], "by_temperature_w_per_m_k": {"100 K": 0.393, "150 K": 0.533, "200 K": 0.64, "250 K": 0.718, "300 K": 0.774, "400 K": 0.844, "500 K": 0.884, "600 K": 0.907}}, "dielectric_response": {"method": "Perturbation theory in r²SCAN+rVV10 by our DFT code, on a shifted 2×2×2 mesh, with the ions' part from the harmonic modes at Γ. One soft mode can dominate that part in a cell.", "known_error": "These weren't themselves checked against measurements. In 356 oxide cells both constants were a median 2% above those of a method in VASP, whose static constant erred by about 25% against measured oxides. That one was 1.6 to 1.8 times too high for five of nine films with much La or Zr, and only 0.4 to 0.6 of the four highest measured constants, those of Nb₂O₅, SrTa₂O₆, LaLuO₃ and a bismuth borate.", "electronic_dielectric_constant": 4.28, "static_dielectric_constant": 19.3, "mean_born_charges_e": {"Hf": 4.99, "La": 4.43, "O": -2.5, "Ta": 5.99}}, "run_times": ["r²SCAN+rVV10 relaxation, perturbation theory with a field and Allen–Feldman sums in our DFT code (97 atoms): 906 s on 16 vCPUs (AMD EPYC)."]}